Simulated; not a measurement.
{"formula": "Y3Co2B2N3", "space_group": "I4/mmm", "property": "a calculation that gave no result", "of": {"calculation": "the spins' linear response", "settings": {"transition": "Curie", "functional": "r2SCAN"}}, "method": {"name": "the spins' linear response, for the crystal as relaxed in r²SCAN", "program": "dft"}, "caution": "The crystal's structure or ground state is in some doubt; see the notes after the results.", "structure": {"cell": {"a": 3.458, "c": 19.902}, "sites": [["Y", "2a", 0, 0, 0], ["Y", "4e", 0, 0, 0.3758], ["Co", "4d", 0, 0.5, 0.25], ["B", "4e", 0, 0, 0.1939], ["N", "2b", 0, 0, 0.5], ["N", "4e", 0, 0, 0.118]], "relaxed_in": "r²SCAN", "starting_structure": "a calculated one from the Alexandria database"}, "ground_state": {"method": "r²SCAN", "program": "dft", "energy_above_hull_meV_per_atom": 0, "magnetic_order": "ferromagnetic", "kind_of_order_is_decided_in_this_method": false}, "notes_on_the_results": {"notes": ["The calculation in r²SCAN gave no ordering temperature. On the response's finer mesh some of its spins lose over half of their moment, which makes it another magnetic state, so there are no values.", "The remaining notes are on the crystal's structure and ground state.", "The magnetic order is undecided, since the lowest states are too close to rank with confidence. DFT often gives a metal weak moments that the real one lacks, so this one's may not be real."]}, "run_times": {"this_calculation": ["r²SCAN single point (10 atoms, 128 k-points, spin-polarised, light settings): 9 s on 4 vCPUs (AMD EPYC).", "r²SCAN single point with exchange couplings (10 atoms, 1,125 k-points, spin-polarised): 20 min on 16 vCPUs (AMD EPYC).", "Together these used 5.4 vCPU-hours."]}}